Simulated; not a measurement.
{"formula": "BaZrN2", "space_group": "P4/nmm", "property": "point defect", "of": {"defect": "interstitial Zr"}, "method": {"name": "HSE06 supercell at one k-point, with the atoms held where r²SCAN left them after a search in PBEsol, and corrected for its size", "program": "VASP 6.6.1, with our DFT code for the band gap and the permittivities, and pydefect 0.10.1 for the correction", "known_error": "This sort of defect wasn't checked systematically, but donors' levels deeper than 0.1 eV were 0.3 eV from measured ones on average, and anion vacancies' 0.5 eV."}, "notes": ["Charges from +4 to +2 were calculated, in a supercell of 64 atoms whose images lie 11.8 Å apart. There, at one mean-value k-point, away from Γ, VASP relaxed nine defect structures with PBEsol, and then, with r²SCAN, the best at each charge that the defect held. A relaxation stops, often at its first step in the second functional, once it is predicted to gain under 4 meV more in the first or 8 meV in the second, and that gain is counted. One that runs out of steps may have up to 50 meV left. The size correction (after Kumagai and Oba) uses a static permittivity of 22 to 34 by axis.", "Only its likeliest places were calculated, so a lower one may have been missed. Only the nearest neighbours are listed, so longer bonds may be left out.", "A shallow level's depth isn't the hybrid's own, since the model takes its mass and permittivity from the study in r²SCAN.", "The remaining notes are on the crystal's structure and ground state.", "The gap in r²SCAN is typically 20 to 30% too narrow, by our tests."], "caution": "Some of these results are doubtful; see the notes after them.", "values": {"host_band_gap_eV": 2.07, "stable_charges": [4, 3, 2, 1, 0], "further_charges_may_be_stable": true, "transition_levels": [{"charges": "+4/+3", "above_valence_band_eV": 1.98, "below_conduction_band_eV": 0.08, "kind": "shallow donor"}, {"charges": "+3/+2", "above_valence_band_eV": 2.02, "below_conduction_band_eV": 0.05, "kind": "shallow donor"}, {"charges": "+2/+1", "above_valence_band_eV": 2.05, "below_conduction_band_eV": 0.02, "kind": "shallow donor"}, {"charges": "+1/0", "above_valence_band_eV": 2.07, "below_conduction_band_eV": 0.0, "kind": "shallow donor"}]}, "structure": {"origin_choice": 2, "cell": {"a": 4.17, "c": 8.404}, "sites": [["Ba", "2c", 0.25, 0.25, 0.3481], ["Zr", "2c", 0.25, 0.25, 0.9124], ["N", "2a", 0.75, 0.25, 0], ["N", "2c", 0.25, 0.25, 0.6755]], "relaxed_in": "r²SCAN", "starting_structure": "a calculated one from the Materials Project"}, "ground_state": {"method": "r²SCAN", "program": "our DFT code", "energy_above_hull_meV_per_atom": 0, "magnetic_order": "none"}, "notes_on_the_results": {"notes": ["VASP then ran HSE06 on two of the defect's structures and on the perfect cell, with the atoms held. Those are the states that were stable in r²SCAN or might become so, and the hybrid hasn't tested any other charge. The valence-band top is the perfect cell's highest level, moved by r²SCAN's step from its k-point to the true top, and the gap of 2.1 eV is HSE06's by our DFT code.", "As the Fermi level rises through the gap, the defect's charge goes from +4 to +3, then +2, then +1, then 0. (+4/+3) is shallow: no deeper state of its electron was found, and a hydrogen-like model with a calculated band mass of 0.33 free-electron masses binds it by roughly 0.084 eV. (+3/+2) is shallow: no deeper state of its electron was found, and a hydrogen-like model with a calculated band mass of 0.33 free-electron masses binds it by roughly 0.047 eV. (+2/+1) is shallow: no supercell had that charge, and a hydrogen-like model with a calculated band mass of 0.33 free-electron masses binds it by roughly 0.021 eV. (+1/0) is shallow: no supercell had that charge, and a hydrogen-like model with a calculated band mass of 0.33 free-electron masses binds it by under 0.01 eV. No negative state was found to be stable in the gap.", "Counting from the valence-band top, the study from r²SCAN's energies, in the same gap, has (+4/+3) shallow, about 0.084 eV from the conduction-band bottom by a hydrogen-like model; (+3/+2) shallow, about 0.047 eV from the conduction-band bottom by a hydrogen-like model; (+2/+1) shallow, about 0.021 eV from the conduction-band bottom by a hydrogen-like model; (+1/0) shallow, under 0.01 eV from the conduction-band bottom by a hydrogen-like model.", "At a charge of +4, it has 4 N at 2.10 Å.", "In HSE06 some of the charge is in a band at a charge of +3, so that state is left out.", "Where Zr has a partly filled d or f shell, its levels are less sure, since its structures and spins are r²SCAN's, and a hybrid too can misplace such a shell. No run was made at a charge of +1 and 0, so a deeper state there isn't ruled out. No run was made at a negative charge, since the search stops where PBEsol shows no level of the defect's own for more electrons, so such a state isn't ruled out.", "These further numbers aren't settled. A state at a charge of +3 isn't counted, since some of the charge is in a band. If it is counted, then by HSE06's own states, at +4 and +3, (+4/+3) lies 0.02 eV below the conduction-band bottom. The energy of so spread an electron depends on the cell. At its one k-point, the perfect crystal's lowest empty level lies 0.47 eV above the conduction-band bottom, and the electron gains up to 0.11 eV by exchange with itself.", "The remaining notes are on the crystal's structure and ground state.", "Learned potentials relaxed some other structures of this formula and put them higher, and DFT didn't calculate them, so one may still be lower."]}, "run_times": {"this_property": ["Our DFT code, r²SCAN single point (8 atoms, 64 k-points): 3 s on 4 vCPUs (Intel Xeon 6975P-C).", "Our DFT code, HSE06 single point with band energies (8 atoms, 128 k-points, bands at 1 k-point): 24 s on 16 vCPUs (AMD EPYC).", "Our DFT code, r²SCAN single point with band energies (8 atoms, 128 k-points, bands at 4 k-points): 4 s on 4 vCPUs (Intel Xeon 6975P-C).", "Our DFT code, r²SCAN DFPT Γ-point phonons, permittivity and Born charges with their ground state (8 atoms, 144 k-points, further k-points of its own for the field's response): 68 s on 4 vCPUs (Intel Xeon 6975P-C).", "pydefect, finite-size charge corrections, 14 runs: 2 to 3 s each on 4 vCPUs, summing to 30 s.", "Its runs, timed or not, include those on the perfect crystal, and the semilocal search for the defect's structures."]}}